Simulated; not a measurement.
{"series": "On bare rutile SnO₂(110), one Sn atom takes one CF₃COO after another", "what_changes": "their number", "about": "These values are gathered from the members' own records, and the series may have further members that aren't given here. A pair of members is compared in the methods that have both. The methods disagree on it if two put it in opposite orders, each by more than any stated margin, and it's otherwise too close to tell if one is within that margin. Signs are counted likewise. A percentage is null where the mean size is within the margin. Agreement between methods doesn't show that they're right.", "quantities": [{"quantity": "the energy to take up the last ligand from its acid, in eV", "methods_and_checks": ["A model of a step in thermal atomic layer etching. Materials and reagents are varied systematically, so this pair needn't be a known or workable etch. Each value is the energy of its equation's right side less the left, so a large positive one is a very unfavourable step. What isn't in square brackets is a gas. Each gas is the one written molecule, though some would condense or form dimers, as those of Al and Ga do strongly. Plane-wave PAW DFT, with no zero-point terms. Learned potentials proposed the structures, r²SCAN+rVV10 converged them, and any other method is a single point on those. RPBE has no dispersion term, so can put a state that dispersion binds, as it does a large adsorbed molecule, far too high. This sort missed our check against whether acetylacetone etches oxide powders continuously, a little or not at all, which tests only an order. Over 9 cases, the energy of an atom's whole removal from one flat face in r²SCAN+rVV10 put 7 of 20 like pairs (35%) in the measured order, where the mark was 75% and chance gives 50%. So these energies alone don't tell which oxides an acid etches. No other acid was tested. Split afterwards, 4 of 6 pairs of one valence were right, but only 3 of the other 14. The likely reason is that these energies lack the entropy of the gas that is used up, and so favour a metal that takes more ligands. With two or more ligands on the atom, one search alone can miss a far lower form. "], "members": [{"member": "1", "note": "[surface] + CF₃COOH → [Sn with 1 CF₃COO, 1 H]. Its own record lists a doubt.", "r²SCAN+rVV10": -3.15, "HSE06-D3(BJ)": -3.02, "rev-vdW-DF2": -2.6, "RPBE": -1.61, "ωB97M-V": -3.26}, {"member": "2", "note": "No reliable value was found."}, {"member": "3", "note": "No reliable value was found."}, {"member": "4", "note": "[Sn with 3 CF₃COO, 3 H] + CF₃COOH → [Sn with 4 CF₃COO, 4 H]. With 3 CF₃COO, 1 proton lies under the surface, and no way there was calculated. So that state's energy isn't that of binding on top. With 3 CF₃COO, 1 of the surface's own O has changed site. That state's energy includes this, on which the methods can differ much. With 4 CF₃COO, the Sn atom has moved 5.0 Å from its site, and is already partly removed. By a learned potential, the surface with 4 CF₃COO on its Sn atom and 4 H on its O atoms is metastable by about 3.5 eV. Its own record lists a doubt.", "r²SCAN+rVV10": -0.53, "HSE06-D3(BJ)": -0.33, "rev-vdW-DF2": -0.13, "RPBE": 0.49, "ωB97M-V": -0.49}], "agreement": {"margin": 0.03, "all methods but RPBE": {"on_each_member's_sign": {"agree": 2, "disagree": 0}, "on_each_pair's_order": {"agree": 1, "disagree": 0}}, "all methods": {"on_each_member's_sign": {"agree": 1, "disagree": 1}, "on_each_pair's_order": {"agree": 1, "disagree": 0}}, "HSE06-D3(BJ) against r²SCAN+rVV10": {"on_each_member's_sign": {"agree": 2, "disagree": 0}, "on_each_pair's_order": {"agree": 1, "disagree": 0}, "mean_difference": 0.165, "mean_absolute_difference_as_percent_of_the_mean_size": 9.0, "mean_absolute_difference_in_changes_between_members_as_percent_of_their_mean_size": 2.7}, "rev-vdW-DF2 against r²SCAN+rVV10": {"on_each_member's_sign": {"agree": 2, "disagree": 0}, "on_each_pair's_order": {"agree": 1, "disagree": 0}, "mean_difference": 0.475, "mean_absolute_difference_as_percent_of_the_mean_size": 25.8, "mean_absolute_difference_in_changes_between_members_as_percent_of_their_mean_size": 5.7}, "ωB97M-V against r²SCAN+rVV10": {"on_each_member's_sign": {"agree": 2, "disagree": 0}, "on_each_pair's_order": {"agree": 1, "disagree": 0}, "mean_difference": -0.035, "mean_absolute_difference_as_percent_of_the_mean_size": 4.1, "mean_absolute_difference_in_changes_between_members_as_percent_of_their_mean_size": 5.7}, "RPBE against r²SCAN+rVV10": {"on_each_member's_sign": {"agree": 1, "disagree": 1}, "on_each_pair's_order": {"agree": 1, "disagree": 0}, "mean_difference": 1.28, "mean_absolute_difference_as_percent_of_the_mean_size": 69.6, "mean_absolute_difference_in_changes_between_members_as_percent_of_their_mean_size": 19.8}}}]}